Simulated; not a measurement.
{"material": "amorphous Dy₀.₈Zr₀.₂O₁.₆ on GaN", "family": "amorphous insulators on GaN and silicon carbide", "design": {"channel": "GaN", "host": "Dy", "guest": "Zr", "share": 0.2, "nitrogen": 0}, "what": "one periodic stack of amorphous Dy₀.₈Zr₀.₂O₁.₆ and GaN(0001), with two interfaces", "formula": "Dy32Ga120Zr8H18N120O73", "method": "Quenched from the melt with the learned potential PET-MAD, and partly relaxed in r²SCAN (our DFT code) with the channel's inner planes held. The barriers use this stack's line-up, HSE06 edges for the channel, and dielectric-dependent PBE0 edges for the vibrating glass. The channel is two mirrored halves, whose backs are capped with hydrogen and face each other across a gap.", "check_against_measurements": {"summary": "Barriers for holes were compared with 18 photoemission values from three groups, mostly of simple oxides on GaN. A change of insulator within one group's values was 0.63 eV off, against 1.03 eV for predicting no change, but among the metal oxides alone it was hardly better than predicting no change. Barriers for electrons failed the same check (1.6 eV off, no better than no change), and oxynitrides, the interface's own dipole and the other properties are unchecked.", "properties": {"barrier for holes": {"bar": "missed, with an error in a change of 0.63 eV, where 0.5 was allowed and predicting no change gives 1.03", "least_change_taken_as_resolved": "0.65 eV"}}, "failed": {"barrier for electrons": "an error in a change of 1.63 eV, against a bar of 0.50 and 1.60 for predicting no change"}}, "known_limit": "Against 12 measured cases on GaN and SiC, ten of this method's conduction edges were within about 0.8 eV, as often high as low. MgO's was about 3 eV too low, and that of an oxide of Al and Ti 1.5 eV too high. So a change in the barrier for electrons between insulators was no better than predicting none. Where our DFT code holds a lanthanide's 4f shell in the core, it uses pslibrary's PAW files with an added f projector. That projector was set by agreement with VASP, so a repeat in VASP isn't wholly independent.", "caveats": ["The learned potential treated Dy as Y. DFT has Dy with its 4f shell in the core, so the edges leave out any 4f levels.", "By our own rule, a cell is partly crystallised if its cations' strongest Bragg peak is over half a perfect crystal's. Glassy ones have 0.15 to 0.4 of it, and some lie between.", "The hybrid's gaps of these glasses can miss those of real films by about 2 eV either way. Silica's is 9.9 eV against a measured 8.9 (Afanas'ev and Stesmans, 2000), and MgO's barriers on GaN are 2.3 eV for holes and 0.1 for electrons, against a measured 1.2 and 2.8 (Supardan and colleagues, 2019)."], "quench_ps": 13.8, "partly_crystallised": false, "strongest_bragg_peak_of_the_cations": 0.197, "barriers_ev": {"electrons": 1.588, "holes": 1.121}, "r2scan_gap_at_one_k_point_ev": 1.982, "largest_force_left_ev_angstrom": 0.065, "structure_from_learned_potential": {"lattice_angstrom": [[9.567, 5.524, 0.0], [-9.567, 5.524, 0.0], [0.0, 0.0, 48.358]], "sites_fractional": [["Ga", 0.0049, 0.504, 0.5806], ["Ga", 0.1655, 0.8344, 0.5835], ["Ga", 0.0045, 0.001, 0.5807], ["Ga", 0.1685, 0.3352, 0.5727], ["Ga", 0.3344, 0.6668, 0.5802], ["Ga", 0.3393, 0.1764, 0.5812], ["Ga", 0.505, 0.5072, 0.5813], ["Ga", 0.6712, 0.8364, 0.5799], ["Ga", 0.5001, 0.0008, 0.5732], ["Ga", 0.6618, 0.3352, 0.581], ["Ga", 0.835, 0.6635, 0.5812], ["Ga", 0.8341, 0.1764, 0.5794], ["N", 0.1704, 0.6731, 0.5673], ["N", 0.3325, 0.0033, 0.5682], ["N", 0.1693, 0.1677, 0.5664], ["N", 0.3361, 0.5022, 0.5662], ["N", 0.502, 0.8342, 0.5664], ["N", 0.5005, 0.3397, 0.5664], ["N", 0.6714, 0.6709, 0.5669], ["N", 0.8384, 0.0076, 0.5676], ["N", 0.6651, 0.1695, 0.5661], ["N", 0.8339, 0.4955, 0.5668], ["N", 0.0023, 0.8342, 0.5676], ["N", 0.0028, 0.337, 0.5656], ["Ga", 0.1668, 0.6679, 0.5271], ["Ga", 0.3306, 0.9997, 0.5265], ["Ga", 0.1667, 0.1649, 0.5258], ["Ga", 0.3358, 0.5018, 0.5257], ["Ga", 0.5005, 0.832, 0.5257], ["Ga", 0.5004, 0.3345, 0.5267], ["Ga", 0.6679, 0.6668, 0.5268], ["Ga", 0.8344, 0.0008, 0.527], ["Ga", 0.6678, 0.169, 0.5256], ["Ga", 0.8333, 0.4995, 0.5269], ["Ga", 1.0, 0.8325, 0.5272], ["Ga", 0.9991, 0.3343, 0.5254], ["N", 0.0, 0.5, 0.5133], ["N", 0.1667, 0.8333, 0.5133], ["N", 0.0, 0.0, 0.5133], ["N", 0.1667, 0.3333, 0.5133], ["N", 0.3333, 0.6667, 0.5133], ["N", 0.3333, 0.1667, 0.5133], ["N", 0.5, 0.5, 0.5133], ["N", 0.6667, 0.8333, 0.5133], ["N", 0.5, 0.0, 0.5133], ["N", 0.6667, 0.3333, 0.5133], ["N", 0.8333, 0.6667, 0.5133], ["N", 0.8333, 0.1667, 0.5133], ["Ga", 0.0, 0.5, 0.4728], ["Ga", 0.1667, 0.8333, 0.4728], ["Ga", 0.0, 0.0, 0.4728], ["Ga", 0.1667, 0.3333, 0.4728], ["Ga", 0.3333, 0.6667, 0.4728], ["Ga", 0.3333, 0.1667, 0.4728], ["Ga", 0.5, 0.5, 0.4728], ["Ga", 0.6667, 0.8333, 0.4728], ["Ga", 0.5, 0.0, 0.4728], ["Ga", 0.6667, 0.3333, 0.4728], ["Ga", 0.8333, 0.6667, 0.4728], ["Ga", 0.8333, 0.1667, 0.4728], ["N", 0.1667, 0.6667, 0.4596], ["N", 0.3333, 1.0, 0.4596], ["N", 0.1667, 0.1667, 0.4596], ["N", 0.3333, 0.5, 0.4596], ["N", 0.5, 0.8333, 0.4596], ["N", 0.5, 0.3333, 0.4596], ["N", 0.6667, 0.6667, 0.4596], ["N", 0.8333, 1.0, 0.4596], ["N", 0.6667, 0.1667, 0.4596], ["N", 0.8333, 0.5, 0.4596], ["N", 0.0, 0.8333, 0.4596], ["N", 1.0, 0.3333, 0.4596], ["Ga", 0.1667, 0.6667, 0.4191], ["Ga", 0.3333, 1.0, 0.4191], ["Ga", 0.1667, 0.1667, 0.4191], ["Ga", 0.3333, 0.5, 0.4191], ["Ga", 0.5, 0.8333, 0.4191], ["Ga", 0.5, 0.3333, 0.4191], ["Ga", 0.6667, 0.6667, 0.4191], ["Ga", 0.8333, 1.0, 0.4191], ["Ga", 0.6667, 0.1667, 0.4191], ["Ga", 0.8333, 0.5, 0.4191], ["Ga", 0.0, 0.8333, 0.4191], ["Ga", 1.0, 0.3333, 0.4191], ["N", 0.0, 0.5, 0.4058], ["N", 0.1667, 0.8333, 0.4058], ["N", 0.0, 0.0, 0.4058], ["N", 0.1667, 0.3333, 0.4058], ["N", 0.3333, 0.6667, 0.4058], ["N", 0.3333, 0.1667, 0.4058], ["N", 0.5, 0.5, 0.4058], ["N", 0.6667, 0.8333, 0.4058], ["N", 0.5, 0.0, 0.4058], ["N", 0.6667, 0.3333, 0.4058], ["N", 0.8333, 0.6667, 0.4058], ["N", 0.8333, 0.1667, 0.4058], ["Ga", 0.0, 0.5, 0.3654], ["Ga", 0.1667, 0.8333, 0.3654], ["Ga", 0.0, 0.0, 0.3654], ["Ga", 0.1667, 0.3333, 0.3654], ["Ga", 0.3333, 0.6667, 0.3654], ["Ga", 0.3333, 0.1667, 0.3654], ["Ga", 0.5, 0.5, 0.3654], ["Ga", 0.6667, 0.8333, 0.3654], ["Ga", 0.5, 0.0, 0.3654], ["Ga", 0.6667, 0.3333, 0.3654], ["Ga", 0.8333, 0.6667, 0.3654], ["Ga", 0.8333, 0.1667, 0.3654], ["N", 0.1667, 0.6667, 0.3521], ["N", 0.3333, 1.0, 0.3521], ["N", 0.1667, 0.1667, 0.3521], ["N", 0.3333, 0.5, 0.3521], ["N", 0.5, 0.8333, 0.3521], ["N", 0.5, 0.3333, 0.3521], ["N", 0.6667, 0.6667, 0.3521], ["N", 0.8333, 1.0, 0.3521], ["N", 0.6667, 0.1667, 0.3521], ["N", 0.8333, 0.5, 0.3521], ["N", 0.0, 0.8333, 0.3521], ["N", 1.0, 0.3333, 0.3521], ["H", 0.3333, 1.0, 0.331], ["H", 0.1667, 0.1667, 0.331], ["H", 0.3333, 0.5, 0.331], ["H", 0.5, 0.8333, 0.331], ["H", 0.6667, 0.6667, 0.331], ["H", 0.6667, 0.1667, 0.331], ["H", 0.8333, 0.5, 0.331], ["H", 0.0, 0.8333, 0.331], ["H", 1.0, 0.3333, 0.331], ["Ga", 0.0029, 0.4987, 0.0013], ["Ga", 0.1742, 0.8391, 0.9988], ["Ga", 0.998, 0.9981, 0.9978], ["Ga", 0.1667, 0.3323, 0.0027], ["Ga", 0.3349, 0.6682, 0.0003], ["Ga", 0.3349, 0.1675, 0.0016], ["Ga", 0.4977, 0.4987, 0.0006], ["Ga", 0.6658, 0.8314, 0.0001], ["Ga", 0.5024, 0.0007, 0.9987], ["Ga", 0.6658, 0.3281, 0.9994], ["Ga", 0.8293, 0.666, 0.0005], ["Ga", 0.8355, 0.1664, 0.9993], ["N", 0.1677, 0.6687, 0.0132], ["N", 0.3376, 0.0021, 0.0134], ["N", 0.1641, 0.162, 0.0135], ["N", 0.3333, 0.501, 0.0141], ["N", 0.5008, 0.8347, 0.0133], ["N", 0.5026, 0.3328, 0.0137], ["N", 0.6652, 0.6655, 0.014], ["N", 0.8347, 0.9995, 0.0125], ["N", 0.668, 0.165, 0.013], ["N", 0.8327, 0.4985, 0.0124], ["N", 0.0007, 0.8334, 0.0119], ["N", 0.9999, 0.3325, 0.0143], ["Ga", 0.1671, 0.6674, 0.0535], ["Ga", 0.3342, 0.9998, 0.0535], ["Ga", 0.1657, 0.1651, 0.0538], ["Ga", 0.3338, 0.5007, 0.054], ["Ga", 0.5003, 0.834, 0.0534], ["Ga", 0.5008, 0.3334, 0.0537], ["Ga", 0.6665, 0.6667, 0.0539], ["Ga", 0.8341, 0.0002, 0.0531], ["Ga", 0.6667, 0.1662, 0.0533], ["Ga", 0.8329, 0.4996, 0.0533], ["Ga", 0.0006, 0.834, 0.0528], ["Ga", 0.9994, 0.3329, 0.0542], ["N", 0.0, 0.5, 0.0669], ["N", 0.1667, 0.8333, 0.0669], ["N", 0.0, 0.0, 0.0669], ["N", 0.1667, 0.3333, 0.0669], ["N", 0.3333, 0.6667, 0.0669], ["N", 0.3333, 0.1667, 0.0669], ["N", 0.5, 0.5, 0.0669], ["N", 0.6667, 0.8333, 0.0669], ["N", 0.5, 0.0, 0.0669], ["N", 0.6667, 0.3333, 0.0669], ["N", 0.8333, 0.6667, 0.0669], ["N", 0.8333, 0.1667, 0.0669], ["Ga", 0.0, 0.5, 0.1074], ["Ga", 0.1667, 0.8333, 0.1074], ["Ga", 0.0, 0.0, 0.1074], ["Ga", 0.1667, 0.3333, 0.1074], ["Ga", 0.3333, 0.6667, 0.1074], ["Ga", 0.3333, 0.1667, 0.1074], ["Ga", 0.5, 0.5, 0.1074], ["Ga", 0.6667, 0.8333, 0.1074], ["Ga", 0.5, 0.0, 0.1074], ["Ga", 0.6667, 0.3333, 0.1074], ["Ga", 0.8333, 0.6667, 0.1074], ["Ga", 0.8333, 0.1667, 0.1074], ["N", 0.1667, 0.6667, 0.1207], ["N", 0.3333, 1.0, 0.1207], ["N", 0.1667, 0.1667, 0.1207], ["N", 0.3333, 0.5, 0.1207], ["N", 0.5, 0.8333, 0.1207], ["N", 0.5, 0.3333, 0.1207], ["N", 0.6667, 0.6667, 0.1207], ["N", 0.8333, 1.0, 0.1207], ["N", 0.6667, 0.1667, 0.1207], ["N", 0.8333, 0.5, 0.1207], ["N", 0.0, 0.8333, 0.1207], ["N", 1.0, 0.3333, 0.1207], ["Ga", 0.1667, 0.6667, 0.1611], ["Ga", 0.3333, 1.0, 0.1611], ["Ga", 0.1667, 0.1667, 0.1611], ["Ga", 0.3333, 0.5, 0.1611], ["Ga", 0.5, 0.8333, 0.1611], ["Ga", 0.5, 0.3333, 0.1611], ["Ga", 0.6667, 0.6667, 0.1611], ["Ga", 0.8333, 1.0, 0.1611], ["Ga", 0.6667, 0.1667, 0.1611], ["Ga", 0.8333, 0.5, 0.1611], ["Ga", 0.0, 0.8333, 0.1611], ["Ga", 1.0, 0.3333, 0.1611], ["N", 0.0, 0.5, 0.1744], ["N", 0.1667, 0.8333, 0.1744], ["N", 0.0, 0.0, 0.1744], ["N", 0.1667, 0.3333, 0.1744], ["N", 0.3333, 0.6667, 0.1744], ["N", 0.3333, 0.1667, 0.1744], ["N", 0.5, 0.5, 0.1744], ["N", 0.6667, 0.8333, 0.1744], ["N", 0.5, 0.0, 0.1744], ["N", 0.6667, 0.3333, 0.1744], ["N", 0.8333, 0.6667, 0.1744], ["N", 0.8333, 0.1667, 0.1744], ["Ga", 0.0, 0.5, 0.2148], ["Ga", 0.1667, 0.8333, 0.2148], ["Ga", 0.0, 0.0, 0.2148], ["Ga", 0.1667, 0.3333, 0.2148], ["Ga", 0.3333, 0.6667, 0.2148], ["Ga", 0.3333, 0.1667, 0.2148], ["Ga", 0.5, 0.5, 0.2148], ["Ga", 0.6667, 0.8333, 0.2148], ["Ga", 0.5, 0.0, 0.2148], ["Ga", 0.6667, 0.3333, 0.2148], ["Ga", 0.8333, 0.6667, 0.2148], ["Ga", 0.8333, 0.1667, 0.2148], ["N", 0.1667, 0.6667, 0.2281], ["N", 0.3333, 1.0, 0.2281], ["N", 0.1667, 0.1667, 0.2281], ["N", 0.3333, 0.5, 0.2281], ["N", 0.5, 0.8333, 0.2281], ["N", 0.5, 0.3333, 0.2281], ["N", 0.6667, 0.6667, 0.2281], ["N", 0.8333, 1.0, 0.2281], ["N", 0.6667, 0.1667, 0.2281], ["N", 0.8333, 0.5, 0.2281], ["N", 0.0, 0.8333, 0.2281], ["N", 1.0, 0.3333, 0.2281], ["H", 0.3333, 1.0, 0.2492], ["H", 0.1667, 0.1667, 0.2492], ["H", 0.3333, 0.5, 0.2492], ["H", 0.5, 0.8333, 0.2492], ["H", 0.6667, 0.6667, 0.2492], ["H", 0.6667, 0.1667, 0.2492], ["H", 0.8333, 0.5, 0.2492], ["H", 0.0, 0.8333, 0.2492], ["H", 1.0, 0.3333, 0.2492], ["O", 0.2342, 0.0759, 0.9118], ["O", 0.5405, 0.8768, 0.8485], ["O", 0.0188, 0.0122, 0.6186], ["Zr", 0.3501, 0.749, 0.8686], ["O", 0.5075, 0.5027, 0.8484], ["O", 0.1885, 0.323, 0.8521], ["O", 0.6673, 0.3183, 0.9598], ["Dy", 0.3108, 0.786, 0.7058], ["O", 0.9515, 0.3608, 0.779], ["O", 0.8601, 0.5596, 0.794], ["O", 0.1978, 0.3194, 0.9109], ["O", 0.0413, 0.4753, 0.9096], ["Dy", 0.0289, 0.5092, 0.8136], ["O", 0.8743, 0.6431, 0.8448], ["O", 0.1848, 0.8493, 0.9611], ["O", 0.7508, 0.0173, 0.673], ["O", 0.0277, 0.4982, 0.6175], ["O", 0.1759, 0.8441, 0.622], ["O", 0.5075, 0.5264, 0.6184], ["Dy", 0.9364, 0.5681, 0.8807], ["O", 0.848, 0.1944, 0.9621], ["Dy", 0.6722, 0.034, 0.8816], ["Dy", 0.1351, 0.9222, 0.8815], ["O", 0.8308, 0.2027, 0.6167], ["O", 0.0749, 0.3297, 0.7185], ["Dy", 0.7217, 0.9327, 0.8206], ["Dy", 0.9746, 0.4427, 0.7009], ["O", 0.2115, 0.5537, 0.6852], ["O", 0.8738, 0.0961, 0.8519], ["Dy", 0.0742, 0.1441, 0.8262], ["Dy", 0.6259, 0.5659, 0.7047], ["O", 0.2478, 0.2389, 0.6778], ["Zr", 0.4424, 0.3889, 0.7617], ["O", 0.1697, 0.7509, 0.8742], ["Dy", 0.2048, 0.495, 0.9374], ["O", 0.6302, 0.317, 0.6181], ["Dy", 0.191, 0.666, 0.6431], ["O", 0.0187, 0.9382, 0.6786], ["Dy", 0.4901, 0.3694, 0.646], ["O", 0.9634, 0.0338, 0.7375], ["O", 0.0116, 0.4981, 0.9623], ["Zr", 0.9908, 0.7855, 0.8153], ["Dy", 0.5794, 0.0516, 0.6835], ["O", 0.1298, 0.7318, 0.8035], ["Dy", 0.6692, 0.549, 0.8169], ["O", 0.8433, 0.6354, 0.6173], ["Dy", 0.0111, 0.6848, 0.9428], ["O", 0.5291, 0.9042, 0.7185], ["O", 0.1682, 0.3239, 0.9648], ["Dy", 0.3385, 0.479, 0.8222], ["O", 0.4995, 0.4854, 0.9635], ["O", 0.6931, 0.9043, 0.9084], ["O", 0.2215, 0.3037, 0.7931], ["Dy", 0.2027, 0.0622, 0.7106], ["O", 0.9928, 0.5944, 0.668], ["O", 0.4209, 0.8276, 0.6645], ["O", 0.2785, 0.6899, 0.7473], ["Dy", 0.4319, 0.1084, 0.9319], ["Dy", 0.5052, 0.8337, 0.9369], ["Dy", 0.0935, 0.7174, 0.7569], ["O", 0.6589, 0.8901, 0.7786], ["O", 0.3599, 0.0521, 0.6809], ["Dy", 0.0183, 0.3071, 0.8793], ["O", 0.9667, 0.7816, 0.9064], ["O", 0.9235, 0.5379, 0.7344], ["O", 0.7827, 0.2795, 0.6805], ["O", 0.7204, 0.7647, 0.7345], ["Dy", 0.4967, 0.7364, 0.7521], ["O", 0.8086, 0.227, 0.9024], ["Zr", 0.6347, 0.4764, 0.9384], ["O", 0.3344, 0.194, 0.6184], ["Dy", 0.8216, 0.3955, 0.6412], ["O", 0.454, 0.9501, 0.8999], ["O", 0.2705, 0.2531, 0.7375], ["O", 0.6771, 0.8564, 0.6173], ["O", 0.817, 0.4936, 0.9192], ["Zr", 0.8458, 0.3336, 0.9379], ["Dy", 0.8489, 0.0392, 0.6349], ["Zr", 0.2699, 0.4052, 0.7006], ["O", 0.999, 0.0061, 0.9575], ["O", 0.2661, 0.615, 0.8367], ["Dy", 0.7665, 0.4019, 0.7641], ["O", 0.6647, 0.8273, 0.9625], ["Dy", 0.4329, 0.462, 0.8908], ["O", 0.5989, 0.4092, 0.7369], ["Zr", 0.8458, 0.8887, 0.7668], ["O", 0.792, 0.784, 0.8093], ["O", 0.5666, 0.3603, 0.7901], ["Zr", 0.1741, 0.1716, 0.9416], ["Dy", 0.8028, 0.8248, 0.9313], ["O", 0.3279, 0.1713, 0.9632], ["O", 0.8209, 0.664, 0.9614], ["O", 0.4506, 0.5124, 0.6752], ["Dy", 0.8313, 0.9281, 0.7008], ["O", 0.0934, 0.965, 0.8388], ["O", 0.9258, 0.0679, 0.7924], ["Dy", 0.0568, 0.2433, 0.7601], ["O", 0.4939, 0.5649, 0.7863], ["O", 0.3401, 0.671, 0.9621], ["Dy", 0.52, 0.7046, 0.647], ["O", 0.5043, 0.0027, 0.9603], ["O", 0.9994, 0.8441, 0.7742], ["Dy", 0.1989, 0.0315, 0.6458], ["O", 0.6287, 0.614, 0.9121], ["O", 0.3473, 0.6618, 0.617], ["O", 0.696, 0.4866, 0.6686], ["O", 0.7189, 0.7468, 0.6745], ["O", 0.4305, 0.5268, 0.73], ["O", 0.1803, 0.8644, 0.7239], ["Dy", 0.8807, 0.7066, 0.6574], ["O", 0.9522, 0.421, 0.8529], ["O", 0.4979, 0.3238, 0.9125], ["O", 0.3664, 0.6354, 0.8996]]}, "structure_after_r2scan": {"lattice_angstrom": [[9.567, 5.524, 0.0], [-9.567, 5.524, 0.0], [0.0, 0.0, 48.358]], "sites_fractional": [["Ga", 0.0027, 0.5025, 0.5809], ["Ga", 0.1642, 0.8334, 0.5839], ["Ga", 0.0022, 0.9998, 0.5813], ["Ga", 0.1676, 0.3344, 0.5732], ["Ga", 0.3327, 0.6655, 0.5805], ["Ga", 0.3371, 0.1741, 0.5818], ["Ga", 0.5037, 0.5066, 0.5811], ["Ga", 0.6693, 0.8349, 0.5803], ["Ga", 0.4993, 0.0002, 0.5737], ["Ga", 0.6604, 0.3339, 0.5809], ["Ga", 0.8337, 0.6626, 0.5816], ["Ga", 0.8327, 0.1745, 0.5798], ["N", 0.1686, 0.6718, 0.5676], ["N", 0.3314, 0.0021, 0.5684], ["N", 0.1678, 0.1666, 0.5668], ["N", 0.3349, 0.5014, 0.5662], ["N", 0.5006, 0.8333, 0.5667], ["N", 0.4984, 0.338, 0.5667], ["N", 0.6705, 0.6702, 0.567], ["N", 0.8364, 0.0058, 0.5677], ["N", 0.6643, 0.1687, 0.5662], ["N", 0.8325, 0.4949, 0.5669], ["N", 0.001, 0.8334, 0.5679], ["N", 0.0014, 0.3358, 0.5659], ["Ga", 0.1665, 0.6678, 0.5273], ["Ga", 0.3305, 0.9996, 0.5268], ["Ga", 0.1666, 0.1648, 0.5261], ["Ga", 0.3356, 0.5016, 0.5258], ["Ga", 0.5004, 0.8319, 0.526], ["Ga", 0.5, 0.3343, 0.5269], ["Ga", 0.6679, 0.6669, 0.527], ["Ga", 0.8342, 0.0007, 0.5272], ["Ga", 0.6677, 0.1688, 0.5258], ["Ga", 0.8331, 0.4996, 0.5271], ["Ga", 0.9998, 0.8325, 0.5275], ["Ga", 0.9989, 0.3342, 0.5257], ["N", 0.0, 0.5, 0.5133], ["N", 0.1667, 0.8333, 0.5133], ["N", 0.0, 0.0, 0.5133], ["N", 0.1667, 0.3333, 0.5133], ["N", 0.3333, 0.6667, 0.5133], ["N", 0.3333, 0.1667, 0.5133], ["N", 0.5, 0.5, 0.5133], ["N", 0.6667, 0.8333, 0.5133], ["N", 0.5, 0.0, 0.5133], ["N", 0.6667, 0.3333, 0.5133], ["N", 0.8333, 0.6667, 0.5133], ["N", 0.8333, 0.1667, 0.5133], ["Ga", 0.0, 0.5, 0.4728], ["Ga", 0.1667, 0.8333, 0.4728], ["Ga", 0.0, 0.0, 0.4728], ["Ga", 0.1667, 0.3333, 0.4728], ["Ga", 0.3333, 0.6667, 0.4728], ["Ga", 0.3333, 0.1667, 0.4728], ["Ga", 0.5, 0.5, 0.4728], ["Ga", 0.6667, 0.8333, 0.4728], ["Ga", 0.5, 0.0, 0.4728], ["Ga", 0.6667, 0.3333, 0.4728], ["Ga", 0.8333, 0.6667, 0.4728], ["Ga", 0.8333, 0.1667, 0.4728], ["N", 0.1667, 0.6667, 0.4596], ["N", 0.3333, 1.0, 0.4596], ["N", 0.1667, 0.1667, 0.4596], ["N", 0.3333, 0.5, 0.4596], ["N", 0.5, 0.8333, 0.4596], ["N", 0.5, 0.3333, 0.4596], ["N", 0.6667, 0.6667, 0.4596], ["N", 0.8333, 1.0, 0.4596], ["N", 0.6667, 0.1667, 0.4596], ["N", 0.8333, 0.5, 0.4596], ["N", 0.0, 0.8333, 0.4596], ["N", 1.0, 0.3333, 0.4596], ["Ga", 0.1667, 0.6667, 0.4191], ["Ga", 0.3333, 1.0, 0.4191], ["Ga", 0.1667, 0.1667, 0.4191], ["Ga", 0.3333, 0.5, 0.4191], ["Ga", 0.5, 0.8333, 0.4191], ["Ga", 0.5, 0.3333, 0.4191], ["Ga", 0.6667, 0.6667, 0.4191], ["Ga", 0.8333, 1.0, 0.4191], ["Ga", 0.6667, 0.1667, 0.4191], ["Ga", 0.8333, 0.5, 0.4191], ["Ga", 0.0, 0.8333, 0.4191], ["Ga", 1.0, 0.3333, 0.4191], ["N", 0.0, 0.5, 0.4058], ["N", 0.1667, 0.8333, 0.4058], ["N", 0.0, 0.0, 0.4058], ["N", 0.1667, 0.3333, 0.4058], ["N", 0.3333, 0.6667, 0.4058], ["N", 0.3333, 0.1667, 0.4058], ["N", 0.5, 0.5, 0.4058], ["N", 0.6667, 0.8333, 0.4058], ["N", 0.5, 0.0, 0.4058], ["N", 0.6667, 0.3333, 0.4058], ["N", 0.8333, 0.6667, 0.4058], ["N", 0.8333, 0.1667, 0.4058], ["Ga", 0.0, 0.5, 0.3654], ["Ga", 0.1667, 0.8333, 0.3654], ["Ga", 0.0, 0.0, 0.3654], ["Ga", 0.1667, 0.3333, 0.3654], ["Ga", 0.3333, 0.6667, 0.3654], ["Ga", 0.3333, 0.1667, 0.3654], ["Ga", 0.5, 0.5, 0.3654], ["Ga", 0.6667, 0.8333, 0.3654], ["Ga", 0.5, 0.0, 0.3654], ["Ga", 0.6667, 0.3333, 0.3654], ["Ga", 0.8333, 0.6667, 0.3654], ["Ga", 0.8333, 0.1667, 0.3654], ["N", 0.1667, 0.6667, 0.3521], ["N", 0.3333, 1.0, 0.3521], ["N", 0.1667, 0.1667, 0.3521], ["N", 0.3333, 0.5, 0.3521], ["N", 0.5, 0.8333, 0.3521], ["N", 0.5, 0.3333, 0.3521], ["N", 0.6667, 0.6667, 0.3521], ["N", 0.8333, 1.0, 0.3521], ["N", 0.6667, 0.1667, 0.3521], ["N", 0.8333, 0.5, 0.3521], ["N", 0.0, 0.8333, 0.3521], ["N", 1.0, 0.3333, 0.3521], ["H", 0.3333, 1.0, 0.331], ["H", 0.1667, 0.1667, 0.331], ["H", 0.3333, 0.5, 0.331], ["H", 0.5, 0.8333, 0.331], ["H", 0.6667, 0.6667, 0.331], ["H", 0.6667, 0.1667, 0.331], ["H", 0.8333, 0.5, 0.331], ["H", 0.0, 0.8333, 0.331], ["H", 1.0, 0.3333, 0.331], ["Ga", 0.0019, 0.4979, 0.0009], ["Ga", 0.1727, 0.8377, 0.9989], ["Ga", 0.9965, 0.9968, 0.9978], ["Ga", 0.1662, 0.3309, 0.0025], ["Ga", 0.3333, 0.6662, 0.0002], ["Ga", 0.3337, 0.1661, 0.0015], ["Ga", 0.4973, 0.4978, 0.0008], ["Ga", 0.6648, 0.8305, 0.0], ["Ga", 0.5012, 0.9993, 0.9987], ["Ga", 0.6646, 0.327, 0.9996], ["Ga", 0.8284, 0.6648, 0.0005], ["Ga", 0.8348, 0.166, 0.9994], ["N", 0.1667, 0.6674, 0.0132], ["N", 0.3367, 0.0009, 0.0134], ["N", 0.1632, 0.1606, 0.0135], ["N", 0.3326, 0.4996, 0.014], ["N", 0.4995, 0.8332, 0.0132], ["N", 0.5015, 0.3314, 0.0137], ["N", 0.6648, 0.665, 0.0139], ["N", 0.8337, 0.9988, 0.0125], ["N", 0.6671, 0.1639, 0.0131], ["N", 0.832, 0.4975, 0.0124], ["N", 0.9995, 0.8324, 0.012], ["N", 0.9998, 0.3322, 0.0142], ["Ga", 0.1669, 0.6672, 0.0534], ["Ga", 0.3341, 0.9998, 0.0535], ["Ga", 0.1656, 0.1649, 0.0537], ["Ga", 0.3336, 0.5006, 0.054], ["Ga", 0.5, 0.8338, 0.0533], ["Ga", 0.5006, 0.3332, 0.0537], ["Ga", 0.6665, 0.6667, 0.0538], ["Ga", 0.8338, 0.0001, 0.053], ["Ga", 0.6664, 0.166, 0.0533], ["Ga", 0.8329, 0.4995, 0.0533], ["Ga", 0.0003, 0.8338, 0.0528], ["Ga", 0.9995, 0.3331, 0.054], ["N", 0.0, 0.5, 0.0669], ["N", 0.1667, 0.8333, 0.0669], ["N", 0.0, 0.0, 0.0669], ["N", 0.1667, 0.3333, 0.0669], ["N", 0.3333, 0.6667, 0.0669], ["N", 0.3333, 0.1667, 0.0669], ["N", 0.5, 0.5, 0.0669], ["N", 0.6667, 0.8333, 0.0669], ["N", 0.5, 0.0, 0.0669], ["N", 0.6667, 0.3333, 0.0669], ["N", 0.8333, 0.6667, 0.0669], ["N", 0.8333, 0.1667, 0.0669], ["Ga", 0.0, 0.5, 0.1074], ["Ga", 0.1667, 0.8333, 0.1074], ["Ga", 0.0, 0.0, 0.1074], ["Ga", 0.1667, 0.3333, 0.1074], ["Ga", 0.3333, 0.6667, 0.1074], ["Ga", 0.3333, 0.1667, 0.1074], ["Ga", 0.5, 0.5, 0.1074], ["Ga", 0.6667, 0.8333, 0.1074], ["Ga", 0.5, 0.0, 0.1074], ["Ga", 0.6667, 0.3333, 0.1074], ["Ga", 0.8333, 0.6667, 0.1074], ["Ga", 0.8333, 0.1667, 0.1074], ["N", 0.1667, 0.6667, 0.1207], ["N", 0.3333, 1.0, 0.1207], ["N", 0.1667, 0.1667, 0.1207], ["N", 0.3333, 0.5, 0.1207], ["N", 0.5, 0.8333, 0.1207], ["N", 0.5, 0.3333, 0.1207], ["N", 0.6667, 0.6667, 0.1207], ["N", 0.8333, 1.0, 0.1207], ["N", 0.6667, 0.1667, 0.1207], ["N", 0.8333, 0.5, 0.1207], ["N", 0.0, 0.8333, 0.1207], ["N", 1.0, 0.3333, 0.1207], ["Ga", 0.1667, 0.6667, 0.1611], ["Ga", 0.3333, 1.0, 0.1611], ["Ga", 0.1667, 0.1667, 0.1611], ["Ga", 0.3333, 0.5, 0.1611], ["Ga", 0.5, 0.8333, 0.1611], ["Ga", 0.5, 0.3333, 0.1611], ["Ga", 0.6667, 0.6667, 0.1611], ["Ga", 0.8333, 1.0, 0.1611], ["Ga", 0.6667, 0.1667, 0.1611], ["Ga", 0.8333, 0.5, 0.1611], ["Ga", 0.0, 0.8333, 0.1611], ["Ga", 1.0, 0.3333, 0.1611], ["N", 0.0, 0.5, 0.1744], ["N", 0.1667, 0.8333, 0.1744], ["N", 0.0, 0.0, 0.1744], ["N", 0.1667, 0.3333, 0.1744], ["N", 0.3333, 0.6667, 0.1744], ["N", 0.3333, 0.1667, 0.1744], ["N", 0.5, 0.5, 0.1744], ["N", 0.6667, 0.8333, 0.1744], ["N", 0.5, 0.0, 0.1744], ["N", 0.6667, 0.3333, 0.1744], ["N", 0.8333, 0.6667, 0.1744], ["N", 0.8333, 0.1667, 0.1744], ["Ga", 0.0, 0.5, 0.2148], ["Ga", 0.1667, 0.8333, 0.2148], ["Ga", 0.0, 0.0, 0.2148], ["Ga", 0.1667, 0.3333, 0.2148], ["Ga", 0.3333, 0.6667, 0.2148], ["Ga", 0.3333, 0.1667, 0.2148], ["Ga", 0.5, 0.5, 0.2148], ["Ga", 0.6667, 0.8333, 0.2148], ["Ga", 0.5, 0.0, 0.2148], ["Ga", 0.6667, 0.3333, 0.2148], ["Ga", 0.8333, 0.6667, 0.2148], ["Ga", 0.8333, 0.1667, 0.2148], ["N", 0.1667, 0.6667, 0.2281], ["N", 0.3333, 1.0, 0.2281], ["N", 0.1667, 0.1667, 0.2281], ["N", 0.3333, 0.5, 0.2281], ["N", 0.5, 0.8333, 0.2281], ["N", 0.5, 0.3333, 0.2281], ["N", 0.6667, 0.6667, 0.2281], ["N", 0.8333, 1.0, 0.2281], ["N", 0.6667, 0.1667, 0.2281], ["N", 0.8333, 0.5, 0.2281], ["N", 0.0, 0.8333, 0.2281], ["N", 1.0, 0.3333, 0.2281], ["H", 0.3333, 1.0, 0.2492], ["H", 0.1667, 0.1667, 0.2492], ["H", 0.3333, 0.5, 0.2492], ["H", 0.5, 0.8333, 0.2492], ["H", 0.6667, 0.6667, 0.2492], ["H", 0.6667, 0.1667, 0.2492], ["H", 0.8333, 0.5, 0.2492], ["H", 0.0, 0.8333, 0.2492], ["H", 1.0, 0.3333, 0.2492], ["O", 0.2279, 0.0666, 0.9121], ["O", 0.5246, 0.8609, 0.8488], ["O", 0.0129, 0.0103, 0.6192], ["Zr", 0.3374, 0.7335, 0.8691], ["O", 0.4892, 0.4833, 0.8484], ["O", 0.1679, 0.3025, 0.8516], ["O", 0.6647, 0.3158, 0.9602], ["Dy", 0.2869, 0.7786, 0.7059], ["O", 0.9333, 0.3418, 0.779], ["O", 0.843, 0.5383, 0.794], ["O", 0.193, 0.3128, 0.9108], ["O", 0.0301, 0.4596, 0.9093], ["Dy", 0.0086, 0.4893, 0.8138], ["O", 0.8538, 0.6217, 0.8447], ["O", 0.18, 0.8456, 0.9613], ["O", 0.7211, 0.9895, 0.6725], ["O", 0.0211, 0.495, 0.6178], ["O", 0.1728, 0.8415, 0.6224], ["O", 0.5053, 0.5257, 0.6183], ["Dy", 0.9281, 0.5579, 0.8806], ["O", 0.8475, 0.193, 0.9622], ["Dy", 0.659, 0.024, 0.8812], ["Dy", 0.1309, 0.9137, 0.8814], ["O", 0.826, 0.1969, 0.6171], ["O", 0.0628, 0.3154, 0.7183], ["Dy", 0.7017, 0.9135, 0.8206], ["Dy", 0.9656, 0.4319, 0.7011], ["O", 0.2005, 0.5408, 0.6849], ["O", 0.856, 0.0789, 0.8513], ["Dy", 0.0533, 0.1239, 0.8261], ["Dy", 0.6115, 0.5501, 0.7051], ["O", 0.2339, 0.2225, 0.6782], ["Zr", 0.4259, 0.3727, 0.7619], ["O", 0.1571, 0.7358, 0.8758], ["Dy", 0.1978, 0.4876, 0.9373], ["O", 0.6268, 0.314, 0.618], ["Dy", 0.1852, 0.6615, 0.6434], ["O", 0.9985, 0.9288, 0.6785], ["Dy", 0.4874, 0.3677, 0.6451], ["O", 0.9506, 0.0149, 0.7374], ["O", 0.0083, 0.4962, 0.9619], ["Zr", 0.9703, 0.7661, 0.8159], ["Dy", 0.5559, 0.0301, 0.6829], ["O", 0.1107, 0.7137, 0.8045], ["Dy", 0.6499, 0.5297, 0.8168], ["O", 0.8384, 0.6325, 0.6177], ["Dy", 0.0075, 0.6829, 0.9423], ["O", 0.5065, 0.8941, 0.7189], ["O", 0.1675, 0.3197, 0.9648], ["Dy", 0.3193, 0.4597, 0.8226], ["O", 0.499, 0.4831, 0.9638], ["O", 0.6853, 0.8978, 0.9081], ["O", 0.201, 0.2853, 0.7933], ["Dy", 0.1744, 0.0435, 0.712], ["O", 0.988, 0.5906, 0.669], ["O", 0.4079, 0.8166, 0.6648], ["O", 0.2587, 0.6761, 0.7463], ["Dy", 0.4256, 0.1011, 0.9317], ["Dy", 0.4994, 0.828, 0.9371], ["Dy", 0.0708, 0.6955, 0.7578], ["O", 0.6388, 0.8712, 0.7783], ["O", 0.3288, 0.0163, 0.6829], ["Dy", 0.0049, 0.2931, 0.8795], ["O", 0.9601, 0.7778, 0.906], ["O", 0.9043, 0.5179, 0.7348], ["O", 0.7819, 0.2688, 0.6794], ["O", 0.7, 0.7494, 0.7341], ["Dy", 0.478, 0.7217, 0.751], ["O", 0.7952, 0.2147, 0.9027], ["Zr", 0.6313, 0.4713, 0.9386], ["O", 0.3297, 0.1871, 0.6191], ["Dy", 0.8167, 0.3889, 0.6415], ["O", 0.4429, 0.9395, 0.9002], ["O", 0.2528, 0.2358, 0.7384], ["O", 0.6726, 0.8523, 0.6178], ["O", 0.8125, 0.4891, 0.9193], ["Zr", 0.8402, 0.3279, 0.9376], ["Dy", 0.8418, 0.0341, 0.6361], ["Zr", 0.2567, 0.3925, 0.7001], ["O", 0.9951, 0.0018, 0.9577], ["O", 0.2477, 0.5953, 0.8381], ["Dy", 0.7474, 0.3795, 0.7643], ["O", 0.6609, 0.8236, 0.9625], ["Dy", 0.4261, 0.4542, 0.8915], ["O", 0.5836, 0.3938, 0.7371], ["Zr", 0.8266, 0.8708, 0.767], ["O", 0.771, 0.7648, 0.8096], ["O", 0.5489, 0.3416, 0.7901], ["Zr", 0.1697, 0.1654, 0.9415], ["Dy", 0.7968, 0.8193, 0.9309], ["O", 0.3239, 0.1654, 0.9632], ["O", 0.8189, 0.6604, 0.9614], ["O", 0.4404, 0.5001, 0.6749], ["Dy", 0.812, 0.9128, 0.701], ["O", 0.0733, 0.9456, 0.8392], ["O", 0.905, 0.0495, 0.7918], ["Dy", 0.041, 0.2259, 0.76], ["O", 0.4762, 0.546, 0.7866], ["O", 0.3346, 0.6643, 0.9621], ["Dy", 0.5144, 0.7001, 0.6477], ["O", 0.5001, 0.9974, 0.9605], ["O", 0.9763, 0.822, 0.7749], ["Dy", 0.1891, 0.0265, 0.647], ["O", 0.6228, 0.6082, 0.9123], ["O", 0.3422, 0.6568, 0.6173], ["O", 0.6896, 0.4767, 0.6688], ["O", 0.7058, 0.7309, 0.6752], ["O", 0.4144, 0.5107, 0.7299], ["O", 0.1538, 0.848, 0.7259], ["Dy", 0.8714, 0.6971, 0.6583], ["O", 0.9356, 0.4043, 0.8532], ["O", 0.4923, 0.3176, 0.9131], ["O", 0.3582, 0.6249, 0.9003]]}, "definitions": "The barrier for holes is the channel's valence edge less the insulator's, and that for electrons is the insulator's conduction edge less the channel's. By our own rule, the glass's valence edge passes over one filled level for every 20 anions, which in oxides usually puts it 0.2 to 0.7 eV under the highest, and with nitrogen can put it further. Its conduction edge passes over up to as many empty levels that are spread over fewer than ten atoms.", "run_times": ["r²SCAN and HSE06 on the channel's crystal in our DFT code (4 atoms): 11 s on 16 vCPUs (Intel Xeon).", "melt, quench and vibrations of the glass with PET-MAD, 6 runs (104 atoms): 1,072 to 2,290 s each on 4 vCPUs (AMD EPYC, Intel Xeon).", "r²SCAN relaxation of the glass in our DFT code, 6 runs (104 atoms): 164 to 837 s each on 16 vCPUs (Intel Xeon).", "levels of the glass in our DFT code, once with HSE06 and twice with dielectric-dependent PBE0, 6 runs (104 atoms): 377 to 529 s each on 16 vCPUs (Intel Xeon).", "melt and quench of the insulator on the channel with PET-MAD, 10 runs (281 atoms): 565 to 1,528 s each on 16 vCPUs (AMD EPYC, Intel Xeon).", "r²SCAN relaxation of the stack in our DFT code, 10 runs (371 atoms): 270 to 709 s each on 16 vCPUs (AMD EPYC, Intel Xeon)."]}